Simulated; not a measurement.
{"title": "On LiF(100), SnCl₄ hands one Cl to one Li atom, and leaves with one of the surface's halogen atoms", "sort": "barrier of a ligand exchange", "process": "A model of a step in thermal atomic layer etching. Materials and reagents are varied systematically, so this pair needn't be a known or workable etch.", "equation": "F* + SnCl₄ → Cl* + SnFCl₃", "notation": "A star marks what is bound to the surface. Each gas is the one written molecule, though some would condense or form dimers, as those of Al and Ga do strongly.", "surface": "LiF(100). The reacting atom is one of the top Li atoms, chosen for its low coordination. It starts with 5 F as neighbours, of which no F is terminal. Only paths that hand the ligand to that atom were searched.", "series": [{"series": "On fluorides and fluorinated surfaces, SnCl₄ hands one Cl to a metal atom, and leaves with one of the surface's halogen atoms", "what_changes": "the surface", "here": "LiF(100)"}, {"series": "On LiF(100), a reagent hands one Cl to one Li atom, and leaves with one of the surface's halogen atoms", "what_changes": "the reagent", "here": "SnCl₄"}, {"series": "On LiF(100), MCl₄ hands one Cl to one Li atom, and leaves with one of the surface's halogen atoms", "what_changes": "the central atom M", "here": "Sn"}], "method": {"slab": "The slab was cut from the crystal, at r²SCAN+rVV10's lattice, as a stoichiometric and nonpolar one whose ending the learned potential PET-MAD chose. Both its sides were relaxed in r²SCAN+rVV10 before its lowest atoms were held. For this record DFT relaxed all but the 60 held atoms of the slab's 150 (Li₇₅F₇₅), in a periodic cell of 11.58 by 11.58 Å at 118° (1.18 nm²) that is 27.5 Å high.", "dft": "Plane-wave PAW DFT, with a cutoff of 570 eV (around which the plane waves fade out), the Γ point alone, Gaussian smearing of 0.02 eV and a dipole correction. Each gas is one molecule in a box, at the same cutoff. Structures were converged on r²SCAN+rVV10's own forces, to 0.03 eV/Å unless a doubt says otherwise, by our optimiser, in which a learned potential only chooses the next point. Each energy is then a single point with a search for lower electronic states, magnetic ones included. The values in HSE06-D3(BJ), rev-vdW-DF2, RPBE and ωB97M-V are such single points on r²SCAN+rVV10's structures, and not those methods' own minima or saddles. RPBE has no dispersion term, so can put a state that dispersion binds, as it does a large adsorbed molecule, far too high.", "search": "Paths were searched with the potential PET-MAD (PET-MAD-S 1.6, learned from r²SCAN without spin), with D3(BJ) added. From 64 choices of reacting atoms it relaxed 160 poses with the bonds half made, tried to climb from 32 of them to saddles, and drove the bonds from 20 other starts, and found 19 paths, repeats included. The choices were of these sorts: Sn goes to a bridging F of the same Li atom; Sn goes to a bridging F that isn't bonded to that Li atom. 2 of the lowest paths were then tried in DFT. The record gives one that runs downhill from the gas if there is one, and otherwise the lowest, preferring those without side reactions. A lower path, or another reaction altogether, may exist. Any barrier between the gas and the path's start wasn't searched for in DFT. Where a path's products lie above its saddle, it was ranked mostly by their energy in the potential. The potential also searched for deeper bound states, from about 30 starts in which the ligand had already passed. In r²SCAN+rVV10, none had a rise to the products over 0.1 eV above the path's largest.", "zero_point_terms": "They are harmonic, from the vibrations of 15 atoms at and around the reacting bonds, with all the others held.", "warnings": "The optimiser's points go through the program's interface for dynamics, which can warn of a trajectory's energy whenever the search jumps to an unrelated structure. A real change of electronic state at a given structure shows against its single point, and is then listed as a doubt."}, "known_errors": ["This sort missed our check against the temperatures at which chlorosilanes begin to exchange Cl for F on fluoride powders, which tests only an order. Over 14 cases, the path's highest point over the free reagent in r²SCAN+rVV10 put 16 of 22 like pairs (73%) in the measured order, where the mark was 75% and chance gives 50%. No other reagent or sort of surface was tested. Si(CH₃)₄, which doesn't react, lay above SiCl₄ on 5 of the 5 fluorides that have both values, where the mark was 5 of 6. No single step's measured barrier was found.", "A search with twice the effort and another seed led DFT to a highest saddle or a product over 0.1 eV lower in 8 of 28 repeated cases (by up to 1.19 eV), and to another sort of outcome in 3. On bare oxides alone, it found a lower one in 4 of 7. A finer k-mesh changed 14 cases' energies by 0.003 eV on average (0.4% of their mean size), and by at most 0.01.", "Molecules and crystals passed our check of the changes between like cases, against measured or tabulated enthalpies, which include the vibrations that these energies lack. r²SCAN+rVV10's mean errors, with their shares of the enthalpies' mean size, were 0.17 eV (5%) for 19 sublimations of halides, 0.10 eV (9%) for 13 gaseous dimers and adducts, 0.31 eV (33%) for 9 gas reactions that each exchange two to four F for Cl (half of it from InF₃ alone) and 0.33 eV (35%) for 4 reactions that form gaseous acetylacetonates. In the first two groups its values mostly lie above the enthalpies. On r²SCAN+rVV10's structures the four shares were 4, 8, 50 and 52% in HSE06-D3(BJ); 11, 10, 39 and 46% in rev-vdW-DF2; 43, 42, 41 and 53% in RPBE; 4, 5, 35 and 24% in ωB97M-V.", "Energies are electronic ones, extrapolated to no smearing, with no zero-point, thermal or entropy terms and no spin–orbit coupling. They hold for this slab and coverage, and the slab's size wasn't varied for this case."], "reacting_bonds": {"site_and_mechanism": "Sn goes to a bridging F of the same Li atom", "bonds_to_form": ["Cl152–Li52", "Sn151–F123"], "bonds_to_break": ["Sn151–Cl152"], "bonds_free_to_break_or_stay": ["F123–Li52"]}, "outcome": "No saddle was found. The atoms were dragged into the product's bonding, and fell out of it when they were let go. So as far as it was followed, the step needs only the rise to the products apart. The rest of the way to the gas wasn't calculated.", "values": [{"quantity": "rise with no saddle", "definition": "The energy of the products apart less that of the path's start. r²SCAN+rVV10 found no saddle on the way. The other methods didn't test for one.", "eV": {"r²SCAN+rVV10": 1.18, "HSE06-D3(BJ)": 1.31, "rev-vdW-DF2": 1.05, "RPBE": 0.34, "ωB97M-V": 1.1}, "agreement": "The slab's 4 methods with dispersion span 0.26 eV, or 22% of r²SCAN+rVV10's value.", "zero_point_term_to_add_eV": {"r²SCAN+rVV10": -0.01}}, {"quantity": "largest rise", "definition": "Each method's own largest rise from one state to a later one, between the reactants and the products, among the states that it calculated. In r²SCAN+rVV10 it's from the path's start to the products apart.", "eV": {"r²SCAN+rVV10": 1.18, "HSE06-D3(BJ)": 1.31, "rev-vdW-DF2": 1.05, "RPBE": 0.75, "ωB97M-V": 1.1}, "agreement": "The slab's 4 methods with dispersion span 0.26 eV, or 22% of r²SCAN+rVV10's value.", "zero_point_term_to_add_eV": {"r²SCAN+rVV10": -0.01}}, {"quantity": "adsorption energy", "definition": "The energy of the path's start less that of the reactants apart. It's negative where the gas binds. That state is a chemically bound adduct, with Sn151–F123 formed. Only places near the reacting sites were searched.", "eV": {"r²SCAN+rVV10": -0.57, "HSE06-D3(BJ)": -0.78, "rev-vdW-DF2": -0.35, "RPBE": 0.41, "ωB97M-V": -0.49}, "agreement": "The slab's 4 methods with dispersion agree on the sign, and span 0.43 eV, or 75% of r²SCAN+rVV10's value. RPBE, without dispersion, has the opposite sign to r²SCAN+rVV10.", "zero_point_term_to_add_eV": {"r²SCAN+rVV10": 0.01}}, {"quantity": "reaction energy", "definition": "The energy of the products apart less that of the reactants apart. It's negative where the step releases energy. The surface after was relaxed from this path's end, and may not be in its lowest form.", "eV": {"r²SCAN+rVV10": 0.62, "HSE06-D3(BJ)": 0.53, "rev-vdW-DF2": 0.7, "RPBE": 0.75, "ωB97M-V": 0.61}, "agreement": "The slab's 4 methods with dispersion agree on the sign, and span 0.17 eV, or 27% of r²SCAN+rVV10's value. RPBE, without dispersion, has the same sign as r²SCAN+rVV10.", "zero_point_term_to_add_eV": {"r²SCAN+rVV10": 0.0}}], "states": {"about": "All of these are r²SCAN+rVV10's, unless a key names another method. An atom's number is its place in the cell, and a bonded neighbour is any atom within about 1.3 times the sum of the covalent radii, which at a saddle can be a mere contact. Energies count from the surface before the step, with any arriving gas far away. A slab's gap and edges are those of the whole thin slab at its k-points, surface states and underside included, so they aren't the material's own. Where a molecule has no bound empty level, its LUMO is a state of its box. The dipole is the whole cell's, and is positive where its positive end is on top.", "in_order": [{"state": "the surface before the step", "is": "a minimum", "lengths_Å": {"F123–Li52": 1.99}, "bonded_neighbours_Å": {"Li52": "F110 1.95, F129 1.99, F124 1.99, F122 1.99, F123 1.99", "F123": "Li62 1.98, Li56 1.99, Li52 1.99, Li53 1.99, Li54 2.00"}, "bader_charges_e": {"Li52": 0.92, "F123": -0.91}, "gap_eV": {"r²SCAN+rVV10": 7.77, "HSE06-D3(BJ)": 8.75}, "band_edges_from_the_vacuum_eV": {"r²SCAN+rVV10": {"highest_filled": -8.18, "lowest_empty": -0.41}, "HSE06-D3(BJ)": {"highest_filled": -9.27, "lowest_empty": -0.53}}, "dipole_e_Å": -0.02}, {"state": "the arriving gas", "is": "a molecule of SnCl₄", "lengths_Å": {"Sn151–Cl152": 2.29}, "bonded_neighbours_Å": {"Sn151": "Cl152 2.29, Cl153 2.29, Cl154 2.30, Cl155 2.30", "Cl152": "Sn151 2.29"}, "bader_charges_e": {"Sn151": 2.08, "Cl152": -0.52}, "homo_lumo_gap_eV": {"r²SCAN+rVV10": 4.75, "HSE06-D3(BJ)": 5.72}}, {"state": "the path's start", "is": "a minimum", "energy_eV": -0.57, "lengths_Å": {"Cl152–Li52": 2.66, "Sn151–F123": 2.19, "Sn151–Cl152": 2.34, "F123–Li52": 2.19}, "bonded_neighbours_Å": {"Li52": "F122 1.91, F129 2.00, F124 2.00, F110 2.05, F123 2.19, Cl152 2.66", "F123": "Li62 2.14, Li52 2.19, Li56 2.22, Li53 2.35, Sn151 2.19", "Sn151": "F123 2.19, Cl153 2.33, Cl154 2.34, Cl152 2.34, Cl155 2.34", "Cl152": "Sn151 2.34, Li52 2.66"}, "bader_charges_e": {"Li52": 0.92, "F123": -0.85, "Sn151": 2.18, "Cl152": -0.57, "sum over the atoms from the gas": -0.08}, "gap_eV": {"r²SCAN+rVV10": 4.02, "HSE06-D3(BJ)": 4.99}, "dipole_e_Å": -0.81, "other_bonds_since_the_reactants": "Li56–Cl154 and Li62–Cl153 formed, and Li54–F123 parted"}, {"state": "the path's end", "is": "no minimum, but the point to which the atoms were dragged", "energy_eV": 0.58, "lengths_Å": {"Cl152–Li52": 2.36, "Sn151–F123": 1.89, "Sn151–Cl152": 5.41, "F123–Li52": 5.27}, "other_bonds_since_the_reactants": "Li53–Cl152, Li56–Cl152 and Li62–Cl152 formed, and Li53–F123, Li54–F123, Li56–F123 and Li62–F123 parted"}, {"state": "the surface after the step", "is": "a minimum", "lengths_Å": {"Cl152–Li52": 2.37}, "bonded_neighbours_Å": {"Li52": "F122 1.88, F110 2.00, F124 2.04, F129 2.04, Cl152 2.37", "Cl152": "Li53 2.37, Li62 2.37, Li56 2.37, Li52 2.37"}, "bader_charges_e": {"Li52": 0.91, "Cl152": -0.88}, "gap_eV": {"r²SCAN+rVV10": 6.58, "HSE06-D3(BJ)": 7.13}, "band_edges_from_the_vacuum_eV": {"r²SCAN+rVV10": {"highest_filled": -7.44, "lowest_empty": -0.86}, "HSE06-D3(BJ)": {"highest_filled": -8.1, "lowest_empty": -0.97}}, "dipole_e_Å": -0.31, "other_bonds_since_the_reactants": "Li53–Cl152, Li56–Cl152 and Li62–Cl152 formed"}, {"state": "the leaving gas", "is": "a molecule of SnCl₃F", "lengths_Å": {"Sn151–F123": 1.9}, "bonded_neighbours_Å": {"F123": "Sn151 1.90", "Sn151": "F123 1.90, Cl155 2.29, Cl154 2.29, Cl153 2.29"}, "bader_charges_e": {"F123": -0.69, "Sn151": 2.24}, "homo_lumo_gap_eV": {"r²SCAN+rVV10": 4.89, "HSE06-D3(BJ)": 5.87}}]}, "structures": {"about": "Positions in Å of the reacting groups and the atoms that hold them, with the vacuum along +z. The minima and saddles are r²SCAN+rVV10's. The slab is periodic in its plane, so two bonded atoms may be printed a cell apart.", "the path's start": "Li52 5.86 5.89 14.07; Li53 6.58 3.00 13.96; Li56 3.70 2.29 14.07; Li62 2.95 5.18 14.04; F110 5.77 5.75 12.03; F122 6.84 7.52 13.96; F123 4.69 4.16 14.75; F124 7.48 4.73 13.94; F129 4.09 6.82 13.99; Sn151 4.52 4.29 16.93; Cl152 6.38 5.68 16.68; Cl153 2.52 5.43 16.61; Cl154 4.31 1.97 16.72; Cl155 4.57 4.29 19.27", "the surface after the step": "Li52 5.87 5.92 14.03; Li53 6.59 2.99 14.02; Li56 3.67 2.26 14.02; Li62 2.95 5.19 14.02; F110 5.78 5.77 12.03; F122 6.84 7.53 13.99; F124 7.57 4.79 13.96; F129 4.08 6.88 13.96; Cl152 4.77 4.09 15.06"}, "run_times": ["search for a molecule's low forms with the learned potential OrbMol-v2, 2 runs (5 atoms): 13 to 14 s each on 8 vCPUs (AMD EPYC).", "search for the step's paths with the learned potential PET-MAD and D3(BJ) (155 atoms): 4,737 s on 16 vCPUs (AMD EPYC).", "r²SCAN+rVV10 relaxation, with the learned potential PET-MAD choosing the steps, 6 runs (150 to 155 atoms): 31 to 268 s each on 16 vCPUs (AMD EPYC, Intel Xeon).", "r²SCAN+rVV10 single point, with a search for lower electronic states, 8 runs (150 to 155 atoms): 37 to 145 s each on 16 vCPUs (AMD EPYC, Intel Xeon, Intel Xeon 6975P-C).", "r²SCAN+rVV10 relaxation of a molecule in the DFT code, with the learned potential PET-MAD choosing the steps, 3 runs (5 atoms): 15 to 22 s each on 8 vCPUs (AMD EPYC).", "r²SCAN+rVV10 single point of a molecule in the DFT code, with a search for lower electronic states, 5 runs (5 atoms): 20 to 41 s each on 8 vCPUs (AMD EPYC).", "r²SCAN+rVV10 search for saddles and their ends in the DFT code, with the learned potential PET-MAD choosing the steps (155 atoms): 7,121 s on 16 vCPUs (Intel Xeon).", "rev-vdW-DF2 single point of a molecule in the DFT code, with a search for lower electronic states, 4 runs (5 atoms): 17 to 21 s each on 8 vCPUs (AMD EPYC).", "RPBE single point of a molecule in the DFT code, with a search for lower electronic states, 4 runs (5 atoms): 8 to 12 s each on 8 vCPUs (AMD EPYC).", "HSE06-D3(BJ) single point of a molecule in the DFT code, with a search for lower electronic states, 2 runs (5 atoms): 20 to 24 s each on 8 vCPUs (AMD EPYC).", "ωB97M-V single point of a molecule in the DFT code, with a search for lower electronic states, 2 runs (5 atoms): 51 to 54 s each on 8 vCPUs (AMD EPYC).", "rev-vdW-DF2 single point, with a search for lower electronic states, 2 runs (150 atoms): 28 to 60 s each on 16 vCPUs (AMD EPYC).", "RPBE single point, with a search for lower electronic states, 2 runs (150 atoms): 17 to 54 s each on 16 vCPUs (AMD EPYC, Intel Xeon).", "HSE06-D3(BJ) single point, with a search for lower electronic states (150 atoms): 21 s on one H200.", "ωB97M-V single point, with a search for lower electronic states (150 atoms): 25 s on one H200.", "rev-vdW-DF2 single points on 2 structures in the DFT code, with a search for lower electronic states (155 atoms): 190 s on 16 vCPUs (Intel Xeon).", "RPBE single points on 2 structures in the DFT code, with a search for lower electronic states (155 atoms): 109 s on 16 vCPUs (Intel Xeon).", "HSE06-D3(BJ) single points on 2 structures in the DFT code, with a search for lower electronic states (155 atoms): 28 s on one H100.", "ωB97M-V single points on 2 structures in the DFT code, with a search for lower electronic states (155 atoms): 43 s on one H100.", "r²SCAN+rVV10 force constants by finite differences in the DFT code, 3 runs (150 to 155 atoms): 874 to 4,334 s each on 16 vCPUs (AMD EPYC, Intel Xeon).", "r²SCAN+rVV10 force constants by finite differences in the DFT code, 2 runs (5 atoms): 98 to 102 s each on 8 vCPUs (AMD EPYC).", "search for bound states with the learned potential PET-MAD and D3(BJ) (155 atoms): 313 s on 16 vCPUs (Intel Xeon).", "search for low forms with the learned potential PET-MAD and D3(BJ) (150 atoms): 1,852 s on 16 vCPUs (AMD EPYC).", "HSE06-D3(BJ) single point, with a search for lower electronic states (150 atoms): 218 s on 16 vCPUs (AMD EPYC).", "ωB97M-V single point, with a search for lower electronic states (150 atoms): 741 s on 16 vCPUs (AMD EPYC).", "r²SCAN+rVV10 relaxation of a molecule in the DFT code, with the learned potential OrbMol-v2 choosing the steps, 2 runs (5 atoms): 16 to 20 s each on 16 vCPUs (AMD EPYC).", "HSE06-D3(BJ) single point of a molecule in the DFT code, with a search for lower electronic states, 2 runs (5 atoms): 8 to 11 s each on one H200.", "ωB97M-V single point of a molecule in the DFT code, with a search for lower electronic states, 2 runs (5 atoms): 11 to 16 s each on one H200."]}